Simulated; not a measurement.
{"formula": "La7Nb3W4O30", "space_group": "P-1", "property": "relaxed structure and formation energy", "method": {"name": "r²SCAN", "program": "dft", "known_error": "On oxides and halides in our tests, it missed measured formation enthalpies by 0.07 eV per atom and volumes by 1% on average. Its competing phases and elements may have used any of our builds. Put on one zero, their energies agreed within 0.13 meV per atom in nine of ten, but about one magnetic run in fifty ended in another state."}, "notes": ["A learned potential took the relaxation's first steps, and DFT finished it. No distortion of lower symmetry was looked for, except any that an order of spins or orbitals brings, so the crystal may be unstable against one.", "The values with spin–orbit coupling rest on a further run, with no atom moved. All the others leave it out.", "The hull is built from a list of measured and predicted phases of these elements, in the same method. Most of those were relaxed by a learned potential and then loosely by DFT, which in a few left the potential's cell as it was.", "In our tests the cohesive energies of 22 transition metals missed by 0.4 eV per atom on average, and a compound carries its elements' errors in proportion.", "A label such as La1 counts that element's sites, in the structure's order.", "Our list of phases has no other structure of this formula, so none was compared.", "The relaxed crystal is itself among the listed phases, one from the Materials Project.", "In a wide-gap oxide of Ti, V, Nb, Ta, Mo or W, the gap in r²SCAN is typically 0 to 15% below the measured edge of absorption, by our tests."], "values": {"formation_energy_eV_per_atom": -3.193, "energy_above_hull_meV_per_atom": 2, "cohesive_energy_eV_per_atom": 6.92, "band_gap_eV": 3.79, "gap_is_direct": false, "least_direct_gap_eV": 3.81, "density_g_per_cm3": 7.05, "volume_Å3_per_atom": 13.21, "magnetic_order": "none", "formation_energy_with_spin_orbit_eV_per_atom": -3.188, "band_gap_with_spin_orbit_eV": 3.74, "least_direct_gap_with_spin_orbit_eV": 3.74, "dimensions_of_bonding": 3, "is_polar": false, "nearest_neighbours_Å": {"W–O": 1.79, "Nb–O": 1.85, "La–O": 2.4}, "neighbours": {"La1": "12 O at 2.54 to 2.76 Å [LaO₁₂ icosahedron]", "La2, La3 and La4": "9 O at 2.40 to 2.95 Å [more O from 3.18 Å]", "Nb1": "6 O (2 at 1.98 and 4 at 2.01 Å) [NbO₆ octahedron, angles 87 to 93°]", "Nb2": "6 O at 1.85 to 2.29 Å [NbO₆ octahedron, uneven bonds, angles 78 to 109°]", "W1": "6 O (4 at 1.79 to 1.92 and 2 at 2.16 to 2.19 Å) [WO₆ octahedron, uneven bonds, angles 79 to 105°]", "W2": "6 O at 1.80 to 2.19 Å [WO₆ octahedron, uneven bonds, angles 80 to 104°]", "O1 and O5": "1 W at 1.92 to 2.08 Å, 1 Nb at 2.02 to 2.23 Å (W–O–Nb 148 to 149°) and 2 La at 2.54 to 2.64 Å", "O2": "1 Nb at 1.85 Å and 3 La (1 at 2.48, 1 at 2.69 and 1 at 2.88 Å)", "O3, O8, O10 and O14": "1 W at 1.80 to 1.83 Å and 2 La at 2.40 to 2.58 Å", "O4": "2 W at 1.94 and 2.16 Å (150° apart) and 2 La at 2.58 and 2.64 Å", "O6 and O9": "1 Nb at 1.86 to 1.88 Å and 2 La at 2.41 to 2.53 Å", "O7": "2 Nb at 1.98 and 2.29 Å (144° apart) and 2 La at 2.55 and 2.76 Å", "O11 and O13": "1 Nb at 2.01 Å, 1 W at 2.19 Å (Nb–O–W 145 to 146°) and 2 La at 2.58 to 2.75 Å", "O12 and O15": "1 W at 1.79 to 1.80 Å and 3 La at 2.57 to 2.95 Å"}, "shortest_distances_of_other_pairs_Å": {"La–Nb": 3.4, "La–W": 3.42, "Nb–W": 3.95, "W–W": 3.96}, "lowest_mixture_of_other_formulas": [{"formula": "La2W2O9", "space_group": "P2_1/c", "share_of_atoms": 0.591, "formation_energy_eV_per_atom": -3.036, "structure_is_by_analogy": true}, {"formula": "LaNbO4", "space_group": "C2/c", "share_of_atoms": 0.409, "formation_energy_eV_per_atom": -3.424, "structure_is_from": "the Materials Project"}], "energy_above_that_mixture_meV_per_atom": 2}, "structure": {"cell": {"a": 6.874, "b": 10.116, "c": 10.171, "alpha": 115.14, "beta": 103.41, "gamma": 102.55}, "sites": [["La", "1a", 0, 0, 0], ["La", "2i", 0.1194, 0.7579, 0.5726], ["La", "2i", 0.3576, 0.8048, 0.2343], ["La", "2i", 0.4497, 0.575, 0.8089], ["Nb", "1d", 0.5, 0, 0], ["Nb", "2i", 0.0243, 0.3884, 0.1735], ["W", "2i", 0.1475, 0.1708, 0.7878], ["W", "2i", 0.3578, 0.211, 0.3798], ["O", "2i", 0.0135, 0.2228, 0.9389], ["O", "2i", 0.0387, 0.5138, 0.6501], ["O", "2i", 0.0506, 0.802, 0.3397], ["O", "2i", 0.0693, 0.0567, 0.2825], ["O", "2i", 0.2153, 0.2765, 0.2245], ["O", "2i", 0.22, 0.6142, 0.958], ["O", "2i", 0.2231, 0.8257, 0.857], ["O", "2i", 0.2566, 0.0444, 0.6597], ["O", "2i", 0.265, 0.5454, 0.2101], ["O", "2i", 0.2889, 0.3352, 0.5363], ["O", "2i", 0.356, 0.1404, 0.9625], ["O", "2i", 0.3696, 0.3472, 0.8633], ["O", "2i", 0.3885, 0.0354, 0.1733], ["O", "2i", 0.4012, 0.657, 0.6087], ["O", "2i", 0.4958, 0.8706, 0.5239]], "relaxed_in": "r²SCAN", "before_relaxation": {"source": "a calculated one from the Materials Project", "space_group": "P-1", "cell": {"a": 6.968, "b": 10.239, "c": 10.257, "alpha": 115.05, "beta": 103.42, "gamma": 102.61}, "sites": [["La", "1a", 0, 0, 0], ["La", "2i", 0.12, 0.7567, 0.5694], ["La", "2i", 0.3588, 0.8032, 0.2359], ["La", "2i", 0.4458, 0.5694, 0.8084], ["Nb", "1d", 0.5, 0, 0], ["Nb", "2i", 0.025, 0.3887, 0.1726], ["W", "2i", 0.1467, 0.1677, 0.788], ["W", "2i", 0.3587, 0.2119, 0.3776], ["O", "2i", 0.0094, 0.2214, 0.9401], ["O", "2i", 0.0346, 0.5138, 0.6481], ["O", "2i", 0.0498, 0.7968, 0.337], ["O", "2i", 0.0656, 0.0552, 0.2826], ["O", "2i", 0.2179, 0.2758, 0.2242], ["O", "2i", 0.2213, 0.6132, 0.9577], ["O", "2i", 0.2214, 0.8275, 0.8576], ["O", "2i", 0.2587, 0.0442, 0.6561], ["O", "2i", 0.2672, 0.5454, 0.208], ["O", "2i", 0.2861, 0.3348, 0.5373], ["O", "2i", 0.355, 0.1417, 0.9631], ["O", "2i", 0.3723, 0.3477, 0.8649], ["O", "2i", 0.3892, 0.0366, 0.1764], ["O", "2i", 0.3962, 0.654, 0.6079], ["O", "2i", 0.4906, 0.8661, 0.5189]]}}, "notes_on_the_results": {"notes": ["Through its 12 O, La1 shares faces with 4 Nb and 4 W, and edges with 6 La. Through their 9 O, La2 and La3 each share edges with 6 La, 1 Nb and 3 W, and corners with 2 Nb and 1 W. Through its 9 O, La4 shares edges with 6 La, 2 Nb and 2 W, and corners with 1 Nb and 2 W. Through its 6 O, Nb1 shares faces with 2 La, and corners with 6 La, 2 Nb (Nb–O–Nb 144°) and 4 W. Through its 6 O, Nb2 shares a face with 1 La, edges with 4 La, and corners with 2 La, 1 Nb (Nb–O–Nb 144°) and 2 W. Through its 6 O, each W shares a face with 1 La, edges with 4 La, and corners with 2 La, 2 Nb and 1 W (W–O–W 150°).", "The formation energy is relative to double hcp La, bcc Nb, bcc W and O₂ molecules.", "The La₂W₂O₉ in the mixture lies 4 meV per atom below a measured form, which is in space group P-1 (COD 1507758).", "No moments survive from a start with parallel spins.", "The band gap is indirect, from the zone-boundary point k = (0, 0.5, −0.5) to a point near k = (−0.05, 0.14, 0.13). The least direct gap lies at Γ. Here k is in the reciprocal axes of the conventional cell."]}, "run_times": {"relaxation_and_ground_state": ["The learned potential PET-MAD, first guess at the structure, which DFT may not use (44 atoms): 17 s on 4 vCPUs (AMD EPYC).", "r²SCAN single point, 2 runs (44 atoms): 33 s (36 k-points, spin-polarised) and 46 s (96 k-points) on 16 vCPUs (Intel Xeon).", "r²SCAN relaxation (44 atoms, 36 k-points, 6 steps): 31 s on 16 vCPUs (AMD EPYC).", "r²SCAN single point with band energies, 2 runs (44 atoms, 36 k-points): 20 s (bands at 24 k-points) and 36 s (bands at 76 k-points) on 16 vCPUs (AMD EPYC).", "r²SCAN single point (44 atoms, 12 k-points): 9 s on 16 vCPUs (AMD EPYC).", "r²SCAN+SOC single point with band energies (44 atoms, 12 k-points, bands at 10 k-points): 42 s on 16 vCPUs (AMD EPYC).", "Together these used 59 vCPU-minutes."]}}